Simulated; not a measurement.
{"formula": "La3BeInS7", "space_group": "P6_3", "property": "surface energy and band edges", "of": {"face": "(1 0 -1 1)", "terminations": ["LaS, with S at 0.14 Å and S at 0.34 Å beneath it as cut", "In, with BeS at 0.21 Å beneath it as cut"]}, "method": {"name": "r²SCAN on a slab, with HSE06 for the band edges that are marked so", "program": "dft", "known_error": "We haven't tested such a face's values against measurement."}, "notes": ["The slab's two sides differ, so its energy and stress are their means, and any pair of numbers is in the order of the terminations.", "The slab is bare and stoichiometric. A learned potential (PET-OMat) chose its cut and starting positions, from which r²SCAN relaxed it, with its middle held. A reconstruction may have been missed.", "The remaining notes are on the crystal's structure and ground state.", "The gap in r²SCAN is typically 20 to 30% too narrow, by our tests."], "caution": "Some of these results are doubtful; see the notes after them.", "values": {"mean_surface_energy_J_per_m2": 0.57, "ionisation_energy_eV": null, "electron_affinity_eV": null, "mean_tensile_surface_stress_averaged_over_directions_N_per_m": -0.1, "outer_atoms_move_out_from_slab_middle_A": [{"La": -0.54, "S": -0.04}, {"In": -0.02}]}, "structure": {"cell": {"a": 10.202, "c": 6.213}, "sites": [["La", "6c", 0.1416, 0.3947, 0], ["Be", "2b", "1/3", "2/3", 0.4124], ["In", "2a", 0, 0, 0.2943], ["S", "2b", "1/3", "2/3", 0.759], ["S", "6c", 0.0871, 0.2364, 0.5525], ["S", "6c", 0.1133, 0.5916, 0.282]], "relaxed_in": "r²SCAN", "starting_structure": "a calculated one from the Materials Project", "slab": {"atoms": 96, "thickness_A": 20.3, "surface_cell": {"a": 10.2, "b": 11.94, "gamma": 64.7}}}, "ground_state": {"method": "r²SCAN", "program": "dft", "energy_above_hull_meV_per_atom": 76, "magnetic_order": "none"}, "notes_on_the_results": {"notes": ["Once relaxed, the slab seems to have an electric field inside, which tilts its levels from one face to the other. So its levels are unreliable, and aren't given as values.", "Relaxing moves In atoms by up to 1.1 Å, so the values are of a face that has rearranged, and may no longer end as it was cut.", "The slab has a gap of at most 0.2 eV, because its faces have states of their own or charge passes between them. Moments or a larger reconstruction could widen the gap and lower the energy.", "The cut breaks 9.1 La–S (3.00 to 3.12 Å), 2.7 In–S (2.65 Å) and 1.8 Be–S (2.15 Å) bonds per nm², besides 2.7 La–S (3.71 Å) and 0.9 In–In (3.11 Å) contacts, for the two new faces together.", "Another cut of this face, which the learned potential puts about as low or lower, wasn't calculated to the end or failed a check."]}, "run_times": {"this_property": ["The learned potential PET-OMat, first guess at the structure, which DFT may not use (24 atoms): 6 s on 4 vCPUs (AMD EPYC).", "The learned potential PET-OMat, screening and relaxations of candidate slabs, 6 runs: from 58 s (at most 128 atoms, 1 face) to 6.9 min (at most 128 atoms, 13 faces) on 16 vCPUs (AMD EPYC), summing to 16 min.", "r²SCAN single point, 20 runs: from 20 s (24 atoms, 36 k-points) to 7.9 min (96 atoms, 30 k-points, cell with vacuum) on 16 vCPUs (Intel Xeon), summing to 49 min.", "r²SCAN single point (144 atoms, 18 k-points, cell with vacuum): 9.7 min on 32 vCPUs (Intel Xeon).", "r²SCAN single point, 5 runs (24 atoms): from 16 s (16 k-points) to 94 s (63 k-points) on 4 vCPUs (Intel Xeon), summing to 3.6 min.", "r²SCAN relaxation in a fixed cell, 4 runs (cell with vacuum): from 62 s (48 atoms, 6 k-points, 7 steps) to 3.4 min (96 atoms, 6 k-points, 7 steps) on 16 vCPUs, summing to 7.8 min.", "r²SCAN single point with band energies, 2 runs (bands at 14 k-points, cell with vacuum): 2.8 min (72 atoms, 8 k-points) and 6.2 min (96 atoms, 9 k-points) on 16 vCPUs (Intel Xeon).", "r²SCAN single point with band energies, 2 runs (24 atoms, bands at 1 k-point): 24 s (16 k-points) and 40 s (36 k-points) on 4 vCPUs (Intel Xeon).", "HSE06 single point with band energies (24 atoms, 36 k-points, bands at 2 k-points): 64 s on 32 vCPUs (Intel Xeon).", "HSE06 single point, 2 runs (4 k-points, cell with vacuum): 75 s (48 atoms) and 5.9 min (72 atoms) on 16 vCPUs (Intel Xeon).", "Together these used 30 vCPU-hours.", "These runs were for 6 cuts of its faces together."]}}